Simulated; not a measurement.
{"formula": "Sr3Sc4O9", "space_group": "R3", "property": "Seebeck coefficient against doping and temperature", "of": {"carriers": "holes"}, "method": {"name": "Boltzmann equation at a constant relaxation time, on r²SCAN's bands with spin–orbit coupling", "program": "The DFT code and BoltzTraP2 26.3.1"}, "notes": ["BoltzTraP2 interpolated the bands from 91 k-points that symmetry leaves distinct, and misses further points near the edges by about 3 meV.", "Each mass is that of one parabolic band with as many holes and the same conductivity or Seebeck coefficient.", "The values without an axis are for grains of all orientations side by side.", "While one sign of carrier conducts, the coefficient depends on how the relaxation time changes with energy, and not on its length. The second set of values has scattering in proportion to the density of states, which in doped crystals missed measurements by more, nearly always falling short, and sometimes had the wrong sign.", "Doping only moves the Fermi level in the static crystal's bands, which is crude at 10²¹ per cm³. Phonon drag and polarons are left out, and whether the crystal can be so doped or so heated isn't calculated.", "The remaining notes are on the crystal's structure and ground state.", "The gap in r²SCAN is typically 20 to 30% too narrow, by our tests."], "caution": "Some of these results are doubtful; see the notes after them.", "structure": {"cell": {"a": 5.671, "c": 23.6}, "sites": [["Sr", "3a", 0, 0, 0], ["Sr", "3a", 0, 0, 0.1686], ["Sr", "3a", 0, 0, 0.5774], ["Sc", "3a", 0, 0, 0.3029], ["Sc", "3a", 0, 0, 0.4276], ["Sc", "3a", 0, 0, 0.7415], ["Sc", "3a", 0, 0, 0.8669], ["O", "9b", 0.0127, 0.5733, 0.0294], ["O", "9b", 0.1068, 0.3347, 0.9182], ["O", "9b", 0.1151, 0.7735, 0.4763]], "relaxed_in": "r²SCAN", "starting_structure": "a calculated one from the Alexandria database"}, "values": {"net_doping_per_cm3": [1e+18, 1e+19, 1e+20, 1e+21], "seebeck_coefficient_microvolt_per_K": {"300 K": [762, 564, 370, 191], "600 K": [850, 652, 454, 258], "900 K": [891, 692, 494, 297]}, "seebeck_coefficient_with_scattering_by_density_of_states_microvolt_per_K": {"300 K": [641, 444, 251, 97], "600 K": [779, 580, 384, 198], "900 K": [850, 652, 454, 262]}, "seebeck_coefficient_by_axis_microvolt_per_K": {"a": {"300 K": [756, 558, 363, 183], "600 K": [841, 643, 445, 249], "900 K": [884, 686, 488, 290]}, "c": {"300 K": [794, 596, 403, 229], "600 K": [881, 683, 485, 288], "900 K": [911, 713, 515, 316]}}, "conductivity_over_relaxation_time_1e18_per_ohm_m_s": {"300 K": [0.0046, 0.046, 0.46, 4.1], "600 K": [0.0031, 0.031, 0.3, 2.9], "900 K": [0.0024, 0.024, 0.24, 2.3]}, "conductivity_over_relaxation_time_by_axis_1e18_per_ohm_m_s": {"a": {"300 K": [0.0058, 0.058, 0.57, 5.0], "600 K": [0.0036, 0.036, 0.36, 3.3], "900 K": [0.0027, 0.027, 0.27, 2.6]}, "c": {"300 K": [0.0023, 0.023, 0.23, 2.2], "600 K": [0.002, 0.02, 0.2, 2.0], "900 K": [0.0018, 0.018, 0.18, 1.7]}}, "fermi_level_below_the_valence_band_top_eV": {"300 K": [-0.16, -0.1, -0.04, 0.03], "600 K": [-0.39, -0.27, -0.15, -0.03], "900 K": [-0.64, -0.46, -0.28, -0.1]}, "conductivity_mass_in_electron_masses": {"300 K": [6.1, 6.1, 6.2, 6.9], "600 K": [9.2, 9.2, 9.3, 9.8], "900 K": [12, 12, 12, 12]}, "seebeck_mass_in_electron_masses": {"300 K": [8.0, 8.1, 8.2, 8.9], "600 K": [7.9, 7.9, 7.9, 7.8], "900 K": [7.2, 7.2, 7.2, 7.1]}, "highest_power_factor_over_relaxation_time_1e10_W_per_m_K2_s": {"300 K": 15, "600 K": 19, "900 K": 20}, "doping_at_that_power_factor_per_cm3": {"300 K": 1e+21, "600 K": 1e+21, "900 K": 1e+21}, "seebeck_coefficient_at_that_power_factor_microvolt_per_K": {"300 K": 191, "600 K": 258, "900 K": 297}, "gap_of_these_bands_eV": 4.09}, "ground_state": {"method": "r²SCAN", "program": "dft", "energy_above_hull_meV_per_atom": 39, "magnetic_order": "none"}, "notes_on_the_results": {"notes": ["The holes are so heavy that they may hop rather than move in bands, which the calculation assumes.", "The bands have a gap of 4.09 eV, against a gap of 4.09 eV without spin–orbit coupling.", "Within 0.3 eV of their top, the valence bands have maxima at the zone-boundary point k = (0, 0, 1.5) (one valley), at a point near k = (0.21, −0.2, 0.17) (6 valleys, 0.09 eV lower), at Γ (one valley, in one spin–orbit branch, 0.17 eV lower), at Γ (one valley, in one spin–orbit branch, 0.20 eV lower) and further off at other points. Here k is in the reciprocal axes of the conventional cell. Valleys with a barrier of under 15 meV between them count as one. Where the coupling parts the spins, a valley that is named for a point may lie beside it.", "The highest power factor is sought among the dopings of 10¹⁷ to 10²¹ per cm³ that give the coefficient the carriers' own sign, and leave the Fermi level within 0.5 eV of the gap. At 300, 600 and 900 K it is still rising at one of those limits."], "on_the_method": {"known_error": "In our only tests with gaps over 1 eV in r²SCAN, on three oxides and TiCoSb, whose gaps reach 2.2 eV, it fell short of all 14 measured coefficients, typically by a third."}}, "run_times": {"this_property": ["r²SCAN+SOC single point with band energies, 3 runs (16 atoms, 49 k-points): from 16 s (bands at 15 k-points) to 56 s (bands at 77 k-points) on 16 vCPUs (AMD EPYC), summing to 99 s.", "BoltzTraP2, band interpolation and Boltzmann transport (16 atoms, 30 bands, 91 irreducible k-points): 12 s on 4 vCPUs (AMD EPYC).", "BoltzTraP2, band interpolation and search for valleys (16 atoms, 30 bands, 91 irreducible k-points): 6 s on 4 vCPUs (AMD EPYC).", "Together these used 28 vCPU-minutes."]}}